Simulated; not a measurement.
{"formula": "CaCoB", "space_group": "P4/nmm", "property": "orbital make-up of the electronic states", "method": {"name": "r²SCAN+rVV10, with Löwdin's projections of the states", "program": "our DFT code", "known_error": "In our tests on 61 crystals, our DFT code and VASP agreed within 0.05 eV on a centre and 1 point on a share nine times in ten, but another choice of orbitals often changes a share by 10 to 60% of itself, and typically moves a centre by 0.1 eV, or by 0.3 for an early metal's d and 0.7 for a metal's p."}, "notes": ["Our DFT code projects the states on free atoms' orbitals, made orthogonal by Löwdin's method, and our own script averages over energy, so counts and shares are approximate.", "A shell's centre is the mean energy of the middle 80% of its filled states, over all its element's atoms, and its marks are the means around their 10% and 90% points. Its count includes its share of the bonds, so a formally empty shell has one too.", "Energies are from the Fermi level, and states are counted down to −12 eV, or −17 for B 2p. A shell may have gaps between its marks, so its centre is a mean and needn't be a level. Weight in a distant band can pull a mark far out, and the centre too.", "Densities of states are of both spins, and are converged to about 5%, except beside narrow peaks and in dips. Those at the Fermi level are averaged over about 0.1 eV, so beside a steep edge they take in its tail.", "The rest of the states lies in shells that aren't named, such as most elements' outer s, or in no orbital, as between the atoms. Most metals' empty p shells aren't projected on, so their neighbours' counts and shares take in part of that weight.", "The empty d shell of Ca is projected on for the shares, and not for the counts.", "The d shell of Ca is wide enough to take in part of the neighbours' states, so its weight at the Fermi level can be too high."], "caution": "The crystal's structure or ground state is in some doubt; see the notes after the results.", "structure": {"origin_choice": 2, "cell": {"a": 3.558, "c": 8.015}, "sites": [["Ca", "2c", 0.25, 0.25, 0.291], ["Co", "2a", 0.75, 0.25, 0], ["B", "2c", 0.25, 0.25, 0.8957]], "relaxed_in": "r²SCAN+rVV10", "starting_structure": "a calculated one, made by putting other elements into a structure from the Materials Project or the Crystallography Open Database and relaxing it with the learned potential PET-OMat"}, "values": {"filled_shells": {"Co 3d": {"electrons_per_atom": 7.9, "centre_eV": -2.38, "lower_mark_eV": -4.6, "upper_mark_eV": -0.8}, "B 2p": {"electrons_per_atom": 2.8, "centre_eV": -3.37, "lower_mark_eV": -5.3, "upper_mark_eV": -1.1}}, "states_at_the_fermi_level_per_eV_per_atom": 0.18, "mean_states_per_eV_per_atom_in_ranges_from_the_fermi_level": {"−1.5 to 0 eV": 0.84, "−0.3 to 0 eV": 0.24, "0 to 0.3 eV": 0.3, "0 to 1.5 eV": 0.53}, "shares_at_the_fermi_level_percent": {"Co 3d": 34, "Ca 3d": 31, "B 2p": 21, "the rest": 14}, "states_at_the_fermi_level_per_eV_per_atom_of_its_element": {"Ca 3d": 0.16, "Co 3d": 0.18, "B 2p": 0.11}}, "ground_state": {"method": "r²SCAN+rVV10", "program": "our DFT code", "energy_above_hull_meV_per_atom": 0, "magnetic_order": "none"}, "notes_on_the_results": {"notes": ["Within 1.5 eV of the Fermi level the density of states, per eV and atom and averaged over about 0.1 eV, is highest (1.32) at −1.40 eV. It stays above half of that from −1.78 to −0.43 eV, which reaches beyond those 1.5 eV. Within 1.5 eV of the Fermi level it is lowest (0.13) at −0.05 eV.", "The remaining notes are on the crystal's structure and ground state.", "The ground state's bands, in r²SCAN+rVV10, touch or overlap only slightly, and that functional can close a real gap."]}, "run_times": {"this_property": ["Our DFT code, r²SCAN+rVV10 single point with density of states, 2 runs (6 atoms, 500 k-points, 2,592-point k-mesh for the density of states): 9 to 10 s each on 16 vCPUs (AMD EPYC).", "Of these, the runs added for the analysis of the shells (methods run: r²SCAN+rVV10) used 2.4 vCPU-minutes.", "Of these, the runs added for the analysis of the Fermi level (methods run: r²SCAN+rVV10) used 2.7 vCPU-minutes.", "A calculation may also rest on runs that weren't added for it."]}}